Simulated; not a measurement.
{"formula": "Dy2O3", "space_group": "Ia-3", "property": "a dopant's or impurity's charge states, levels and formation energy", "of": {"defect": "Ce on Dy's site", "site": ["Dy", "8a", 0, 0, 0]}, "series": ["Guests on Dy's site in Dy2O3 (Ia-3)", "Ce on Dy's site in different crystals"], "results": {"r²SCAN": {"method": {"name": "r²SCAN supercell at one k-point, searched from several starting structures in PBEsol, corrected for its size, and set against HSE06's band edges, with the energies of the states that are stable or nearly so from a larger supercell of 160 atoms", "program": "VASP 6.6.1 for the supercells and the alignment of the band edges, and our DFT code for the host's permittivities, gap in HSE06 and competing phases, with our own scripts for the search, the relaxations and the size correction", "known_error": "Levels of a 4f shell weren't checked against measurement. In r²SCAN, Eu's lay 1.1 and 2.9 eV nearer the valence band, in two crystals, than an empirical model of spectra puts them. Formation energies were checked only for 8 interstitial 3d metals in Si, and were 0.43 eV (16%) from measured ones on average, and mostly too low.", "formation_energies": "They are VASP's, all lowered by 0.29 eV, which is our DFT code's difference from it on single points at a charge of +1, each with its own elements. That is because VASP's PAW files here are lighter. For these runs in our DFT code, VASP's structures were stretched evenly by 0.67% in length, to its own lattice for this crystal."}, "values": {"host_band_gap_in_HSE06_eV": 5.45, "stable_charges": [1, 0, -1], "transition_levels": [{"charges": "+1/0", "above_valence_band_eV": 3.42, "below_conduction_band_eV": 2.03}, {"charges": "0/-1", "above_valence_band_eV": 5.34, "below_conduction_band_eV": 0.11}], "formation_energy_with_fermi_level_at_valence_band_top_eV": {"+1": -3.32, "0": 0.1, "-1": 5.44}, "formation_energy_with_fermi_level_in_mid_gap_eV": -0.6, "growth_for_these_energies": {"favours_the_defect": "most", "chemical_potentials_from_elements_at_0_K_eV": {"Ce": 0.0, "Dy": -0.3}, "in_equilibrium_with": ["solid Ce₂O₃ from the Materials Project"]}, "unpaired_electrons_outside_4f_shells": {"+1": 0, "0": 1, "-1": 2}}, "bader_charges": {"method": "Bader's partition of r²SCAN's density in our DFT code, on VASP's structures and spins, in units of e. They are usually much smaller than formal charges. For these runs in our DFT code, VASP's structures were stretched evenly by 0.67% in length, to its own lattice for this crystal.", "by_the_cell's_charge": {"+1": {"guest": 2.35, "atom_that_it_replaces": 2.17, "nearest_neighbours": [{"element": "O", "count": 6, "mean_charge": -1.37, "in_the_perfect_crystal": -1.44}]}, "0": {"guest": 2.08, "atom_that_it_replaces": 2.17, "nearest_neighbours": [{"element": "O", "count": 6, "mean_charge": -1.42, "in_the_perfect_crystal": -1.44}]}, "−1": {"guest": 1.74, "atom_that_it_replaces": 2.17, "nearest_neighbours": [{"element": "O", "count": 6, "mean_charge": -1.43, "in_the_perfect_crystal": -1.44}]}}}, "second_code": {"method": "Our DFT code repeated the stable states in r²SCAN as single points on VASP's structures and spins, with its own PAW files and its own energies of the elements. It then searched each for a lower electronic state, with the spin free and the atoms held. The structures, the band edges, any change in a larger supercell and any hydrogen-like estimate are taken from the first calculation, so those aren't checked. For these runs in our DFT code, VASP's structures were stretched evenly by 0.67% in length, to its own lattice for this crystal.", "levels_above_valence_band": {"(+1/0)": {"VASP_eV": 3.42, "dft_eV": 3.4, "difference_as_percent_of_the_gap": -0.3}, "(0/−1)": {"VASP_eV": 5.34, "dft_eV": 5.29, "difference_as_percent_of_the_gap": -1.0}}, "formation_energy_from_the_elements_in_mid_gap": {"VASP_eV": 0.0, "dft_eV": -0.29}, "search_by_charge": {"+1": "It found no state more than 0.05 eV lower.", "0": "It found no state more than 0.05 eV lower.", "−1": "It found no state more than 0.05 eV lower."}}, "g0w0": {"method": "Our DFT code ran G₀W₀ from r²SCAN, without spin–orbit coupling, on the host's own cell, with a k-mesh of 2×2×2, and on the defect's closed shells, with the supercell's 80 sites and one k-point. A closed shell's quasiparticle gives the level with the atoms held, and our own code corrects that for the cell's size, taking its charge as a point. VASP's energy of the relaxation that follows is added where an electron leaves, and subtracted where one arrives. A level that takes several electrons at once is the mean of its steps. These levels weren't converged in the cell's size or checked against measurements, and a d or f level can depend strongly on the functional from which G₀W₀ starts.", "host's_gap_eV": 5.9, "levels": {"(+1/0)": {"r²SCAN's_level_as_percent_of_HSE06's_gap": 63, "G₀W₀'s_level_above_its_valence_band_eV": 3.25, "as_percent_of_its_gap": 55, "steps": [{"from_charge": 1, "to_charge": 0, "G₀W₀'s_level_with_the_atoms_held_eV": 4.23, "r²SCAN's_relaxation_energy_eV": 0.96, "change_in_a_larger_supercell_eV": -0.02}]}}}}, "HSE06": {"method": {"name": "HSE06 supercell at one k-point, with the atoms relaxed from where r²SCAN left them after a search in PBEsol, and corrected for its size, with r²SCAN's changes of energy in a larger supercell of 160 atoms", "program": "Our DFT code, after the semilocal runs in VASP 6.6.1, with our own scripts for the search, the relaxations and the size correction", "known_error": "Levels of a 4f shell weren't checked against measurement. In r²SCAN, Eu's lay 1.1 and 2.9 eV nearer the valence band, in two crystals, than an empirical model of spectra puts them."}, "values": {"host_band_gap_eV": 5.46, "stable_charges": [1, 0, -1], "transition_levels": [{"charges": "+1/0", "above_valence_band_eV": 3.19, "below_conduction_band_eV": 2.27}, {"charges": "0/-1", "above_valence_band_eV": 5.38, "below_conduction_band_eV": 0.08}], "capture_of_a_carrier": {"charge_before": 0, "captures": "hole", "zero_phonon_line_eV": 3.19, "relaxation_energy_eV": 1.2, "mean_phonon_energy_meV": 65, "huang_rhys_factor": 18.4, "classical_barrier_to_nonradiative_capture_eV": 0.83, "emission_peak_if_radiative_eV": 1.99, "emission_width_at_300_K_eV": 0.71}}}, "DD-RSH-CAM": {"method": {"name": "DD-RSH-CAM supercell at one k-point, with the atoms relaxed from where r²SCAN left them after a search in PBEsol, and corrected for its size, with r²SCAN's changes of energy in a larger supercell of 160 atoms", "program": "Our DFT code, after the semilocal runs in VASP 6.6.1, with our own scripts for the search, the relaxations and the size correction", "known_error": "Levels of a 4f shell weren't checked against measurement. In r²SCAN, Eu's lay 1.1 and 2.9 eV nearer the valence band, in two crystals, than an empirical model of spectra puts them."}, "values": {"host_band_gap_eV": 6.73, "stable_charges": [1, 0, -1], "transition_levels": [{"charges": "+1/0", "above_valence_band_eV": 4.21, "below_conduction_band_eV": 2.51}, {"charges": "0/-1", "above_valence_band_eV": 6.31, "below_conduction_band_eV": 0.42}], "capture_of_a_carrier": {"charge_before": 0, "captures": "hole", "zero_phonon_line_eV": 4.21, "relaxation_energy_eV": 1.41, "mean_phonon_energy_meV": 67, "huang_rhys_factor": 20.9, "classical_barrier_to_nonradiative_capture_eV": 1.4, "emission_peak_if_radiative_eV": 2.81, "emission_width_at_300_K_eV": 0.78}}}}, "formation_energy_from_the_elements_in_mid_gap": {"about": "The guest comes from its element at 0 K, and any atom that it replaces returns to its own, so no compound limits their chemical potentials. The Fermi level is in the middle of HSE06's gap, and each method has its own lowest charge there. The elements have r²SCAN's structures and magnetic orders in each method, but for weak moments and moves worth under 0.05 eV, and any change that r²SCAN found in a larger supercell is added in each. Unless it's noted otherwise, the r²SCAN and rev-vdW-DF2 values are VASP's, shifted by our DFT code's difference from it on single points in r²SCAN. The HSE06 value comes from the same code and supercells as its levels, with no dispersion forces. The rev-vdW-DF2 value comes from single points in VASP on r²SCAN's structures and spins, at each charge within 0.5 eV of the lowest in r²SCAN. HSE06's and rev-vdW-DF2's formation energies haven't been checked against measurements. The shift of VASP's values is 0.29 eV downwards. The 4f electrons of Dy are held in the core, in the metal too, which may move all these values alike by some tenths of an eV.", "r²SCAN": {"program": "VASP, shifted towards our DFT code", "charge": 1, "energy_eV": -0.29}, "HSE06": {"no_value": "It isn't settled in this method."}, "rev-vdW-DF2": {"program": "VASP, shifted towards our DFT code", "charge": 1, "energy_eV": -0.21}, "agreement": {"on_the_sign": "they agree", "spread_eV": 0.08, "spread_as_percent_of_the_mean_size": 32}}, "explaining_quantities": {"about": "These are for the first supercell, and the charges that came out stable, except those whose energy is only an estimate. Each functional relaxes from the last one's structure, and stops once it's predicted to gain under 8 meV more (16 in r²SCAN, after its first step), so distances may be a few hundredths of an Å off its own minimum, or still the last one's. One k-point can split bonds that should be equal, by as much as 6% for a soft centre in a narrow gap, and so a splitting of that size doesn't show a real distortion. A guest's move off its site may be false too. Orbitals are Kohn–Sham ones at the supercell's one k-point, which misses the band edges, and count from that functional's own valence-band top with no correction for the cell's charge, so they aren't transition levels. The nearest atoms needn't all be bonded.", "host_band_edges_on_r²SCAN's_structure_with_the_mean_potentials_aligned": {"r²SCAN": {"valence_band_top_eV": 0.0, "conduction_band_bottom_eV": 4.52}, "HSE06": {"valence_band_top_eV": -0.75, "conduction_band_bottom_eV": 4.7}}, "host_static_permittivity_in_r²SCAN_principal_values": [12.7, 12.7, 12.7], "r²SCAN": {"moments_and_shares": "within VASP's atomic spheres", "nearest_atoms_of_the_replaced_atom_Å": {"O": [2.28, 2.28, 2.28, 2.28, 2.28, 2.28]}, "by_charge": {"+1": {"no_atom_moved_in_this_functional": true, "nearest_atoms_Å": {"O": [2.26, 2.26, 2.26, 2.26, 2.26, 2.26]}, "guest_off_its_site_Å": 0.0, "largest_move_of_a_host_atom_Å": 0.04, "the_cell's_moment_μB": 0, "highest_filled_orbital": {"eV": -0.1, "percent_on_the_guest": 0}, "lowest_empty_orbital": {"eV": 2.29, "percent_on_the_guest": 100}}, "0": {"nearest_atoms_Å": {"O": [2.38, 2.38, 2.38, 2.38, 2.38, 2.38]}, "guest_off_its_site_Å": 0.0, "largest_move_of_a_host_atom_Å": 0.1, "the_cell's_moment_μB": 1, "moment_on_the_guest_μB": 0.95, "highest_filled_orbital": {"eV": 3.79, "percent_on_the_guest": 99}, "lowest_empty_orbital": {"eV": 4.92, "percent_on_the_guest": 13}}, "-1": {"nearest_atoms_Å": {"O": [2.39, 2.39, 2.39, 2.43, 2.42, 2.43]}, "guest_off_its_site_Å": 0.11, "largest_move_of_a_host_atom_Å": 0.17, "the_cell's_moment_μB": 2, "moment_on_the_guest_μB": 1.07, "highest_filled_orbital": {"eV": 4.12, "percent_on_the_guest": 69}, "lowest_empty_orbital": {"eV": 4.94, "percent_on_the_guest": 2}}}}, "HSE06": {"moments_and_shares": "Hirshfeld's and Voronoi's, in our DFT code", "nearest_atoms_of_the_replaced_atom_Å": {"O": [2.28, 2.28, 2.28, 2.28, 2.28, 2.28]}, "by_charge": {"+1": {"nearest_atoms_Å": {"O": [2.24, 2.24, 2.24, 2.24, 2.24, 2.24]}, "guest_off_its_site_Å": 0.0, "largest_move_of_a_host_atom_Å": 0.05, "the_cell's_moment_μB": 0, "highest_filled_orbital": {"eV": -0.12, "percent_on_the_guest": 0}, "lowest_empty_orbital": {"eV": 4.28, "percent_on_the_guest": 94}}, "0": {"nearest_atoms_Å": {"O": [2.36, 2.36, 2.36, 2.36, 2.36, 2.36]}, "guest_off_its_site_Å": 0.0, "largest_move_of_a_host_atom_Å": 0.08, "the_cell's_moment_μB": 1, "moment_on_the_guest_μB": 0.99, "highest_filled_orbital": {"eV": 2.95, "percent_on_the_guest": 96}, "lowest_empty_orbital": {"eV": 5.9, "percent_on_the_guest": 4}}, "-1": {"nearest_atoms_Å": {"O": [2.36, 2.36, 2.36, 2.4, 2.4, 2.4]}, "guest_off_its_site_Å": 0.13, "largest_move_of_a_host_atom_Å": 0.15, "the_cell's_moment_μB": 2, "moment_on_the_guest_μB": 1.21, "highest_filled_orbital": {"eV": 4.49, "percent_on_the_guest": 18}, "lowest_empty_orbital": {"eV": 5.9, "percent_on_the_guest": 2}}}}, "DD-RSH-CAM": {"moments_and_shares": "Hirshfeld's and Voronoi's, in our DFT code", "nearest_atoms_of_the_replaced_atom_Å": {"O": [2.28, 2.28, 2.28, 2.28, 2.28, 2.28]}, "by_charge": {"+1": {"nearest_atoms_Å": {"O": [2.23, 2.23, 2.23, 2.23, 2.23, 2.23]}, "guest_off_its_site_Å": 0.0, "largest_move_of_a_host_atom_Å": 0.06, "the_cell's_moment_μB": 0, "highest_filled_orbital": {"eV": -0.12, "percent_on_the_guest": 0}, "lowest_empty_orbital": {"eV": 7.08, "percent_on_the_guest": 70}}, "0": {"nearest_atoms_Å": {"O": [2.35, 2.35, 2.36, 2.36, 2.36, 2.36]}, "guest_off_its_site_Å": 0.0, "largest_move_of_a_host_atom_Å": 0.08, "the_cell's_moment_μB": 1, "moment_on_the_guest_μB": 1.0, "highest_filled_orbital": {"eV": 1.76, "percent_on_the_guest": 95}, "lowest_empty_orbital": {"eV": 7.2, "percent_on_the_guest": 4}}, "-1": {"nearest_atoms_Å": {"O": [2.35, 2.35, 2.36, 2.4, 2.41, 2.41]}, "guest_off_its_site_Å": 0.14, "largest_move_of_a_host_atom_Å": 0.16, "the_cell's_moment_μB": 2, "moment_on_the_guest_μB": 1.22, "highest_filled_orbital": {"eV": 4.98, "percent_on_the_guest": 17}, "lowest_empty_orbital": {"eV": 7.2, "percent_on_the_guest": 2}}}}}, "structure": {"host": {"relaxed_in": "r²SCAN", "relaxed_by": "VASP 6.6.1", "cell": {"a": 10.599}, "sites": [["Dy", "8a", 0, 0, 0], ["Dy", "24d", 0.2823, 0, 0.25], ["O", "48e", 0.0986, 0.1412, 0.6295]], "starting_structure": "a calculated one from the Materials Project"}, "defect_in_r²SCAN": {"supercell_vectors_Å": [[0.0, 0.0, -10.599], [0.0, 10.599, 0.0], [10.599, 0.0, 0.0]], "the_16_nearest_atoms_from_the_guest_by_charge_Å": {"+1": [["O", 1.48, 1.35, -1.04], ["O", -1.04, 1.48, 1.35], ["O", 1.04, -1.48, -1.36], ["O", -1.35, 1.04, -1.48], ["O", 1.35, -1.04, 1.48], ["O", -1.48, -1.35, 1.04], ["Dy", 2.33, 0.0, -2.68], ["Dy", 2.68, -2.33, 0.0], ["Dy", 0.0, -2.68, 2.33], ["Dy", -2.33, 0.0, 2.68], ["Dy", -2.68, 2.33, 0.0], ["Dy", 0.0, 2.68, -2.33], ["Dy", -2.66, -3.0, -0.01], ["Dy", -0.01, -2.66, -3.0], ["Dy", -3.0, -0.01, -2.66], ["Dy", 2.66, 3.01, 0.01]], "0": [["O", 1.12, -1.55, -1.41], ["O", -1.55, -1.4, 1.12], ["O", 1.55, 1.4, -1.12], ["O", -1.12, 1.55, 1.4], ["O", -1.41, 1.12, -1.55], ["O", 1.41, -1.12, 1.55], ["Dy", -2.34, 0.01, 2.68], ["Dy", -2.68, 2.34, -0.01], ["Dy", 2.68, -2.34, 0.01], ["Dy", -0.01, -2.68, 2.34], ["Dy", 0.01, 2.68, -2.34], ["Dy", 2.34, -0.01, -2.68], ["Dy", 3.0, -0.01, 2.66], ["Dy", 2.66, 3.0, -0.01], ["Dy", -2.66, -3.0, 0.01], ["Dy", -0.01, 2.66, 3.0]], "-1": [["O", 1.26, -1.51, -1.35], ["O", -1.35, 1.26, -1.51], ["O", -1.51, -1.35, 1.26], ["O", -1.08, 1.61, 1.46], ["O", 1.61, 1.46, -1.08], ["O", 1.46, -1.08, 1.61], ["Dy", -2.61, 2.41, 0.05], ["Dy", 0.05, -2.61, 2.41], ["Dy", 2.41, 0.05, -2.62], ["Dy", -2.28, 0.08, 2.74], ["Dy", 2.74, -2.28, 0.08], ["Dy", 0.08, 2.74, -2.28], ["Dy", -2.53, -2.89, 0.0], ["Dy", 0.0, -2.53, -2.89], ["Dy", -2.89, 0.0, -2.53], ["Dy", 3.05, 0.05, 2.72]]}}}, "notes": {"on all the methods": ["Charges from +1 to −1 were calculated, in a supercell of 80 atoms whose images lie 10.6 Å apart. There, at one mean-value k-point, away from Γ, VASP relaxed 57 defect structures with PBEsol, and then, with r²SCAN, the best at each charge that the defect held. A relaxation stops, often at its first step in the second functional, once it is predicted to gain under 4 meV more in the first or 8 meV in the second (16 after its first step), and that gain is counted. One that runs out of steps may have up to 50 meV left. The size correction (after Kumagai and Oba) uses a static permittivity of 12.7. Of the structures in PBEsol, 20 began from random distortions on the reported site, at charges of +1, 0 and −1. Where PBEsol left other forms near the best there, the lowest few were relaxed in r²SCAN too. That stage found no clearly lower state that is counted. Each of two sites of Dy had its own search through the charges. The numbers here are for the site Dy1, on which the defect costs least in r²SCAN, to within 0.05 eV, at a charge of 0.", "The levels on the other site are only for information, and are from r²SCAN's energies in the first supercell, counted from HSE06's valence-band top. On Dy2 it costs 0.06 eV more in mid-gap, and has (+1/0) at 3.48 eV; (0/−1) at 5.43 eV.", "Only the nearest neighbours are listed, so longer bonds may be left out.", "An element's sites are numbered in the order in which the structure lists them.", "Every value leaves out spin–orbit coupling, which in r²SCAN narrows the host's gap by 0.02 eV (0%).", "The host was relaxed with its symmetry kept. On a coarser k-mesh that both codes took, VASP's gap with the supercell's PAW files differs from our DFT code's in HSE06 by +0.041 eV (+0.7%), and in DD-RSH-CAM by +0.044 eV (+0.7%). The conduction-band bottom is set by our DFT code's gap, so depths below it from VASP's cells would change by as much against VASP's own.", "DD-RSH-CAM's share of exact exchange comes from the electronic permittivity in r²SCAN, and wasn't made self-consistent. Fitted to the screening in the random-phase approximation on r²SCAN's bands, its inverse range is 1.41 Å⁻¹.", "The search can still miss a lower structure. In 91 settled defects of a random sample, twelve further random starting structures at each charge that they held lowered the least energy at some Fermi level by over 0.1 eV in 11, in r²SCAN's first supercell. The median of those falls was 0.4 eV (17% of the gap), and the largest 1.9 eV. Counting unstable charges too, 27 of 424 states fell by over 0.1 eV. This record's values include no such further random structures.", "Our DFT code ran the hybrids, and any G₀W₀, on VASP's lattice, where its own r²SCAN has this crystal under a pressure of 3.3 GPa. ", "To scale any error here, 0.1 eV is 1.8% of this crystal's gap in HSE06. The tests and other runs of ours that the methods' notes cite mostly used earlier builds of the programs."], "on r²SCAN": ["Aligned by the mean electrostatic potential, HSE06's valence-band top lies 0.75 eV below r²SCAN's, and its conduction-band bottom 0.18 eV above r²SCAN's, whose gap is 4.52 eV with the supercell's settings. The 4f electrons of Dy are held in the core, so any band edge, level or trapping that they would bring is left out. Unless it is said below, a deep level stays put while those edges move, so its depth changes by that edge's shift.", "With r²SCAN, VASP also relaxed the states that are stable or nearly so in a larger supercell, of 160 atoms whose images lie 15.0 Å apart, and corrected them likewise. That changed their energies by +0.02 eV at +1, 0.00 eV at 0 and −0.04 eV at −1. The results include those changes, while the structures and the relaxation that follows a capture are the first cell's. Any other charge takes the change of the nearest one that was repeated. Counting from the valence-band top, the first cell alone gave (+1/0) at 3.44 eV; (0/−1) at 5.38 eV.", "At a charge of +1, it has 6 O at 2.26 Å, where Dy had 6 O at 2.28 Å. At a charge of 0, with one unpaired electron and 95% of the atoms' spin on one Ce, it has 6 O at 2.38 Å, where Dy had 6 O at 2.28 Å. At a charge of −1, with two unpaired electrons and 72% of the atoms' spin on one Ce, it has 6 O at 2.39 to 2.43 Å, where Dy had 6 O at 2.28 Å.", "Of that relaxation, 0.32 eV is the correction for the cell's size, mostly for the ions' polarisation beyond it. The motion and its forces are only those within the cell. By the forces that set off that motion, the phonons' mean energy is 62 meV, and so the Huang–Rhys factor is 17. That makes the band 0.61 eV wide at half its height in the cold, and 0.67 eV at 300 K. The two states' parabolas cross 1.3 eV up, which is the classical barrier to capture without light. Any error in HSE06's gap passes into these energies. Stiff modes rule the phonons' mean energy, so the Huang–Rhys factor is a lower bound. This isn't the light of a transition within Ce's own d or f shells, which wasn't calculated. The hole is taken from its band's edge, though by this method it first traps itself in this crystal, by 0.48 eV, which would lower the zero-phonon line by as much. In our tests of an earlier version of this method in GaN, emission peaks were 0.15 to 0.9 eV too low, or 4 to 26% of its gap.", "Where Ce has a partly filled d or f shell, its levels are less sure, since r²SCAN misplaces such a shell. Spin–orbit coupling is left out, though it is strong in the f shell of Ce.", "O₂ is taken as no richer than at 1000 K and 1 bar, and all else is at 0 K. With the Fermi level less than 3.32 eV above the valence-band top, or less than 0.01 eV below the conduction-band bottom, its energy is below zero, so it would form until it had pushed the Fermi level back.", "The level (0/−1) lies inside r²SCAN's own conduction band, and would leave the gap if it moved with that edge to HSE06's. The level (0/−1) lies so near the conduction-band bottom that the charge −1 may not be stable. HSE06 often makes so wide a gap too narrow, by a few tenths of an eV or, in the widest, by over 2 eV, so levels may lie further from one edge or both than is given, and one just inside the true gap may be missed. The edges' error also passes into the formation energies of charged states, and of those with a shallow or localised carrier.", "The chemical potentials rest on energies at 0 K in r²SCAN, by our DFT code, of the elements, the host and any competing phases, each relaxed within its symmetry and searched for lower magnetic states in small cells. Those phases were picked from lists of known and predicted crystals by earlier calculations and learned potentials' estimates, so one may have been missed. Unmeasured cells that seem to be only the host with a little of the guest weren't counted.", "The formation energy depends only on the difference between the two chemical potentials, and other pairs may give the same.", "In our DFT code's runs too the 4f electrons of Dy were held in the core, which can put a potential that is counted from the metal some tenths of an eV off."], "on HSE06": ["Our DFT code then relaxed the perfect cell and three of the defect's structures in HSE06, on the same lattice. The perfect cell's atoms hardly moved. The valence-band top and the gap of 5.46 eV are HSE06's by our DFT code for the crystal's own cell, whose atoms were relaxed likewise, but on a k-mesh and with its symmetry kept. That widened the gap by 0.01 eV. The 4f electrons of Dy are held in the core, so any band edge, level or trapping that they would bring is left out.", "At each structure's end our DFT code searched for a lower electronic state, with the net spin free. The atoms were held in that search, so it can miss a state that is lower only once they have moved. For the states that count it found none more than 0.03 eV lower.", "With r²SCAN, VASP also relaxed the states that are stable or nearly so in a larger supercell, of 160 atoms whose images lie 15.0 Å apart, and corrected them likewise. That changed their energies by +0.02 eV at +1, 0.00 eV at 0 and −0.04 eV at −1. HSE06 wasn't run in that cell, and its energies at those charges are given the same changes. Any other charge takes the change of the nearest one that was repeated.", "As the Fermi level rises through the gap, the defect's charge goes from +1 to 0, then −1. (+1/0) lies 3.19 eV above the valence-band top and 2.27 eV below the conduction-band bottom. (0/−1) lies 5.38 eV above the valence-band top and 0.08 eV below the conduction-band bottom.", "At a charge of +1, it has 6 O at 2.24 Å, where Dy had 6 O at 2.28 Å. At a charge of 0, with one unpaired electron and 97% of the atoms' spin on one Ce, it has 6 O at 2.36 Å, where Dy had 6 O at 2.28 Å. At a charge of −1, with two unpaired electrons and 60% of the atoms' spin on one Ce, it has 6 O at 2.36 to 2.40 Å, where Dy had 6 O at 2.28 Å.", "The defect's own relaxation in HSE06 gained 0.04 eV at +1, 0.02 eV at 0 and 0.03 eV at −1.", "At a charge of 0 the defect can capture a hole from the valence-band top, which frees 3.19 eV. The atoms then move, by 1.6 amu^½ Å in mass-weighted distance, and give 1.20 eV to phonons, so the emission peaks at 1.99 eV. Of that relaxation, 0.32 eV is the correction for the cell's size, mostly for the ions' polarisation beyond it. The motion and its forces are only those within the cell. By the forces that set off that motion, the phonons' mean energy is 65 meV, and so the Huang–Rhys factor is 18. That makes the band 0.66 eV wide at half its height in the cold, and 0.71 eV at 300 K. The two states' parabolas cross 0.83 eV up, which is the classical barrier to capture without light. Any error in HSE06's gap passes into these energies. Stiff modes rule the phonons' mean energy, so the Huang–Rhys factor is a lower bound. This isn't the light of a transition within Ce's own d or f shells, which wasn't calculated. This hybrid's light, as it's calculated here, wasn't checked against measurement.", "Where Ce has a partly filled d or f shell, its levels are less sure, since its starting structures and spins come from semilocal functionals, and a hybrid too can misplace such a shell. Spin–orbit coupling is left out, though it is strong in the f shell of Ce.", "The level (0/−1) lies so near the conduction-band bottom that the charge −1 may not be stable. HSE06 often makes so wide a gap too narrow, by a few tenths of an eV or, in the widest, by over 2 eV, so levels may lie further from one edge or both than is given, and one just inside the true gap may be missed."], "on DD-RSH-CAM": ["Our DFT code then relaxed the perfect cell and three of the defect's structures in DD-RSH-CAM, on the same lattice. The perfect cell's atoms hardly moved. The valence-band top and the gap of 6.73 eV are DD-RSH-CAM's by our DFT code for the crystal's own cell, whose atoms were relaxed likewise, but on a k-mesh and with its symmetry kept. That narrowed the gap by 0.01 eV. The 4f electrons of Dy are held in the core, so any band edge, level or trapping that they would bring is left out. DD-RSH-CAM's share of exact exchange falls from 100% at short range to 25% at long range, which is the inverse of the crystal's electronic permittivity, and is half way between at 0.3 Å.", "At each structure's end our DFT code searched for a lower electronic state, with the net spin free. The atoms were held in that search, so it can miss a state that is lower only once they have moved. For the states that count it found none more than 0.03 eV lower.", "With r²SCAN, VASP also relaxed the states that are stable or nearly so in a larger supercell, of 160 atoms whose images lie 15.0 Å apart, and corrected them likewise. That changed their energies by +0.02 eV at +1, 0.00 eV at 0 and −0.04 eV at −1. DD-RSH-CAM wasn't run in that cell, and its energies at those charges are given the same changes. Any other charge takes the change of the nearest one that was repeated.", "As the Fermi level rises through the gap, the defect's charge goes from +1 to 0, then −1. (+1/0) lies 4.21 eV above the valence-band top and 2.51 eV below the conduction-band bottom. (0/−1) lies 6.31 eV above the valence-band top and 0.42 eV below the conduction-band bottom.", "That puts (+1/0) 2.03 eV and (0/−1) 0.11 eV below HSE06's conduction-band bottom.", "At a charge of +1, it has 6 O at 2.23 Å, where Dy had 6 O at 2.28 Å. At a charge of 0, with one unpaired electron and 97% of the atoms' spin on one Ce, it has 6 O at 2.35 Å, where Dy had 6 O at 2.28 Å. At a charge of −1, with two unpaired electrons and 61% of the atoms' spin on one Ce, it has 6 O at 2.35 to 2.41 Å, where Dy had 6 O at 2.28 Å.", "The defect's own relaxation in DD-RSH-CAM gained 0.07 eV at +1, 0.02 eV at 0 and 0.03 eV at −1.", "At a charge of 0 the defect can capture a hole from the valence-band top, which frees 4.21 eV. The atoms then move, by 1.8 amu^½ Å in mass-weighted distance, and give 1.41 eV to phonons, so the emission peaks at 2.81 eV. Of that relaxation, 0.34 eV is the correction for the cell's size, mostly for the ions' polarisation beyond it. The motion and its forces are only those within the cell. By the forces that set off that motion, the phonons' mean energy is 67 meV, and so the Huang–Rhys factor is 21. That makes the band 0.72 eV wide at half its height in the cold, and 0.78 eV at 300 K. The two states' parabolas cross 1.4 eV up, which is the classical barrier to capture without light. Any error in DD-RSH-CAM's gap passes into these energies. Stiff modes rule the phonons' mean energy, so the Huang–Rhys factor is a lower bound. This isn't the light of a transition within Ce's own d or f shells, which wasn't calculated. This hybrid's light, as it's calculated here, wasn't checked against measurement.", "Where Ce has a partly filled d or f shell, its levels are less sure, since its starting structures and spins come from semilocal functionals, and a hybrid too can misplace such a shell. Spin–orbit coupling is left out, though it is strong in the f shell of Ce.", "In our tests on oxides of Zn, Cd or main-group metals, DD-RSH-CAM's gap was usually wider than the measured one, in nine of them by 0.7 eV on average. So this gap may be too wide, and levels may lie nearer one edge or both than is given."]}, "run_times": ["HSE06 single point, with a search for lower states, in our DFT code, 2 runs (80 atoms): 390 s each on 8 vCPUs (AMD EPYC, Intel Xeon).", "HSE06 relaxation, with a search for lower states, in our DFT code, 4 runs (80 atoms): 262 to 5,349 s each on 8 vCPUs (AMD EPYC, Intel Xeon).", "HSE06 band edges of the host in our DFT code (40 atoms): 62 s on 16 vCPUs (AMD EPYC).", "HSE06 relaxation of the host's own cell in our DFT code (40 atoms): 125 s on 8 vCPUs (AMD EPYC).", "HSE06 band edges of the host in our DFT code (40 atoms): 200 s on 8 vCPUs (Intel Xeon).", "DD-RSH-CAM single point, with a search for lower states, in our DFT code, 2 runs (80 atoms): 574 to 805 s each on 8 vCPUs (AMD EPYC, Intel Xeon).", "DD-RSH-CAM relaxation, with a search for lower states, in our DFT code, 4 runs (80 atoms): 232 to 12,076 s each on 8 vCPUs (AMD EPYC, Intel Xeon).", "DD-RSH-CAM band edges of the host in our DFT code (40 atoms): 78 s on 16 vCPUs (AMD EPYC).", "DD-RSH-CAM relaxation of the host's own cell in our DFT code (40 atoms): 244 s on 8 vCPUs (AMD EPYC).", "DD-RSH-CAM band edges of the host in our DFT code (40 atoms): 572 s on 8 vCPUs (Intel Xeon).", "HSE06 single point of a reference in our DFT code, 2 runs (1 to 2 atoms): 25 to 31 s each on 8 vCPUs (AMD EPYC).", "r²SCAN single point, with a search for lower states, in our DFT code, 4 runs (80 atoms): 58 to 512 s each on 8 vCPUs (AMD EPYC, Intel Xeon).", "r²SCAN single point of a reference in our DFT code, 2 runs (1 to 2 atoms): 3 to 4 s each on 8 vCPUs (AMD EPYC).", "G₀W₀ of the host in our DFT code (40 atoms): 27 s on 16 vCPUs (Intel Xeon).", "G₀W₀ of a doped supercell in our DFT code (80 atoms): 352 s on 16 vCPUs (Intel Xeon)."]}